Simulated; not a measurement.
{"formula": "PbS", "space_group": "Fm-3m", "property": "the gap and the moments in a hybrid functional", "method": {"name": "a hybrid functional, starting from the crystal as relaxed in r²SCAN+rVV10", "program": "dft", "settings": {"hybrid": "B3LYP"}, "run_in": "B3LYP", "as_run": ["The DFT code calculated the crystal as relaxed in r²SCAN+rVV10, with no atom moved, in B3LYP, which has 20% exact exchange at every range, with parameters fitted to molecules."], "in_general": "Bands and any moments are made self-consistent in the hybrid from the ground state's magnetic order, with atoms held and without spin–orbit coupling. The less a crystal screens, the more exact exchange it needs. In our tests against 125 nonmagnetic solids' measured gaps, HSE06 was mostly nearer where PBE0 gave under 5 eV, which averaged 0.5 too wide. PBE0 was nearer above. Beyond 6.5 eV both fell short. The DFT code gives the levels and the moments, and our own scripts find the band edges among them.", "caveats": ["Spin–orbit coupling, which is left out, may narrow or close this gap. In our tests on 186 insulators with lead, pooled over methods from PBE and r²SCAN to hybrids and G₀W₀, it took 0.3 eV off the gap in the median, and up to 1.4."]}, "notes": ["The DFT code calculated the crystal as relaxed in r²SCAN+rVV10, with no atom moved, in B3LYP, which has 20% exact exchange at every range, with parameters fitted to molecules."], "structure": {"cell": {"a": 5.941}, "sites": [["Pb", "4a", 0, 0, 0], ["S", "4b", 0.5, 0.5, 0.5]], "relaxed_in": "r²SCAN+rVV10", "starting_structure": "a measured one from the Crystallography Open Database"}, "values": {"band_gap_by_B3LYP_in_eV": 1.28}, "notes_on_the_results": {"notes": ["Band gap (B3LYP): 1.28 eV, direct, at L. Spin–orbit coupling, which is left out, may narrow or close this gap. In our tests on 186 insulators with lead, pooled over methods from PBE and r²SCAN to hybrids and G₀W₀, it took 0.3 eV off the gap in the median, and up to 1.4. r²SCAN+rVV10's own gap is 0.59 eV, and direct."]}, "run_times": {"this_calculation": ["B3LYP single point (2 atoms, 7×7×7 k-mesh): 5 s on 16 vCPUs (Intel Xeon).", "B3LYP single point with band energies (2 atoms, 7×7×7 k-mesh, bands at 1 k-point): 7 s on 16 vCPUs (Intel Xeon).", "Together these used 3.2 vCPU-minutes."]}}